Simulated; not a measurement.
{"reaction": "GeCl3(Me-amd) → GeCl2(Me-amd) + Cl", "what": "Loss of Cl from trichloro(N,N'-dimethylacetamidinato)germane as a radical, in the gas", "ligands": {"Me-amd": "N,N'-dimethylacetamidinato"}, "about": "Each species is calculated as one uncharged molecule in vacuum, in its lowest form found, whatever its form in a real solid, liquid or vapour. Molecules are chosen to fill series, and some have never been made.", "series": ["Loss of Cl from MCl3(Me-amd) as a radical, in the gas", "Loss of Cl from GeCl3Z as a radical, in the gas"], "method": {"program": "The DFT code, in Gaussian basis sets, with all electrons and scalar relativity (X2C).", "structures": "Shapes, conformers and spins were searched with the learned potential OrbMol-v2. The lowest few of each spin were then relaxed in PBE0-D3(BJ), which also gave the harmonic vibrations. That used x2c-TZVPPall on C and H, and the energies' basis on other atoms.", "energies": "Single points on those structures, each with a search for lower electronic states, in x2c-TZVPPall (quadruple zeta from K on) with added diffuse functions, and with no counterpoise correction. Open shells are unrestricted, and so is a singlet where that lowers it. Each species has the spin that is lowest in ωB97M-V, which is the main method. ωB97M(2) is a double hybrid.", "CCSD(T)": "On restricted Hartree–Fock orbitals, in x2c-TZVPPall, plus MP2's change on going to x2c-QZVPPall with added diffuse functions. Hf to Hg instead have cc-pwCVTZ-PP and cc-pwCVQZ-PP, with core potentials. The valence is correlated, with any shells just under it, and the rest is frozen. It isn't extrapolated to a complete basis.", "thermal_terms": "An ideal gas at 1 bar, of rigid rotors with PBE0-D3(BJ)'s unscaled harmonic vibrations. The entropy of modes under about 100 cm⁻¹ is damped by Grimme's formula. Only one conformer counts, so entropies and free energies of floppy molecules are rough. All the methods share these terms, and the spin–orbit shift.", "charges_and_bond_orders": "Intrinsic charges and spin populations come from the DFT code's own form of intrinsic atomic orbitals, and bond orders are Wiberg–Mayer indices in similar orbitals.", "spin_orbit_coupling": "Only degenerate radicals' first-order lowering is counted, from their PBE0 orbitals, or for a free atom from the DFT code's built-in PBE atom."}, "check_against_measurements": "On 36 measured main-group bond enthalpies (nearly all to H, halogens or alkyls, and none of them to Ga or In), ωB97M-V is off by a mean of 10 kJ/mol (3.1%), and passes the marks that were set beforehand. Its changes between like molecules are 18% off, and 40 of the 40 clear ones have the right sign. The other methods' mean errors are PBE0-D3(BJ) 4.7% on 39, r²SCAN-D4 5.4% on 39, ωB97M(2) 3.3%, CCSD(T) 3.3% on 38. Cases that the two ωB97M functionals were probably fitted to don't count for those.", "check_of_the_search": "Of 139 random reactions that were searched again, with 2.5 times the effort and other random starts, 0 of 263 species and 2 of 32 saddles came out over 4 kJ/mol lower. The largest fall in a barrier was 41 kJ/mol (13%). The reaction enthalpies moved by a mean of 0.1 kJ/mol (0.04%). That leaves out 1 whose repeat hadn't ended.", "products_less_reactants": {"enthalpy_at_298_K_kJ_per_mol": {"ωB97M-V": 366.2, "PBE0-D3(BJ)": 361.0, "r²SCAN-D4": 356.5, "ωB97M(2)": 372.9, "CCSD(T)": 368.2}, "agreement": "The 5 values agree on its sign. They span 16 kJ/mol, or 4% of ωB97M-V's.", "its_parts_kJ_per_mol": {"ωB97M-V electronic energy": 373.6, "spin–orbit shift": -3.7, "PBE0-D3(BJ) zero-point energy": -6.8, "heating to 298 K": 3.1}, "PBE0-D3(BJ)_entropy_at_298_K_J_per_mol_K": 154, "ωB97M-V_Gibbs_energy_at_1_bar_kJ_per_mol": {"298 K": 320, "500 K": 289, "700 K": 259}, "D3(BJ)_dispersion's_part_of_PBE0's_value_kJ_per_mol": 11.1}, "the_broken_bond_in_PBE0-D3(BJ)": {"ligand": "Cl", "distances_Å": {"Ge–Cl": 2.199}, "bond_order": 0.75, "relaxed_force_constant_N_per_m": 186, "ligand's_intrinsic_charge_e": -0.37, "ligand's_Bader_charge_e": -0.59, "electronic_energy_to_part_the_unrelaxed_fragments_kJ_per_mol": 393, "their_relaxation_afterwards_kJ_per_mol": {"the rest": -26, "the ligand": 0}}, "ceilings_on_the_rate": {"method": "A rough ceiling, as no path was searched: the equilibrium constant, times the rate at which the two products would rejoin if every collision of hard spheres 5 Å across did so, and at most kT/h. A barrier to rejoining, a change of spin or the need to line up makes the real rate lower, perhaps by powers of ten. It's the forward rate alone, in the high-pressure limit, so a small molecule at a reactor's pressure can be far slower, and a surface far faster. The rates aren't checked against measurements, and an error of 10 kJ/mol changes one 8-fold at 300 °C. The methods share their entropies, whose error can be tenfold too, and isn't in the spread.", "200 °C": {"log10_of_the_rate_per_s": {"ωB97M-V": -22.6, "PBE0-D3(BJ)": -22.0, "r²SCAN-D4": -21.5, "ωB97M(2)": -23.3, "CCSD(T)": -22.8}, "spread_across_methods_in_powers_of_ten": 1.8, "in_ωB97M-V": {"set_by": "the products' parting", "ΔH_kJ_per_mol": 366, "log10_of_the_prefactor_of_exp(−ΔH/RT)_per_s": 17.9}}, "300 °C": {"log10_of_the_rate_per_s": {"ωB97M-V": -15.6, "PBE0-D3(BJ)": -15.1, "r²SCAN-D4": -14.7, "ωB97M(2)": -16.2, "CCSD(T)": -15.7}, "spread_across_methods_in_powers_of_ten": 1.5, "in_ωB97M-V": {"set_by": "the products' parting", "ΔH_kJ_per_mol": 366, "log10_of_the_prefactor_of_exp(−ΔH/RT)_per_s": 17.8}}, "400 °C": {"log10_of_the_rate_per_s": {"ωB97M-V": -10.7, "PBE0-D3(BJ)": -10.2, "r²SCAN-D4": -9.9, "ωB97M(2)": -11.2, "CCSD(T)": -10.8}, "spread_across_methods_in_powers_of_ten": 1.3, "in_ωB97M-V": {"set_by": "the products' parting", "ΔH_kJ_per_mol": 366, "log10_of_the_prefactor_of_exp(−ΔH/RT)_per_s": 17.8}}}, "species": [{"species": "GeCl3(Me-amd)", "name": "trichloro(N,N'-dimethylacetamidinato)germane", "formula": "C4H9Cl3GeN2", "spin": "singlet", "starts_relaxed": {"by the learned potential": 24, "by DFT, until clearly higher": 1}, "in_PBE0-D3(BJ)": {"bonds_to_the_centre": [{"ligand": "Cl", "count": 1, "distances_Å": {"Ge–Cl": 2.199}, "bond_order": 0.75, "relaxed_force_constant_N_per_m": 186, "ligand's_intrinsic_charge_e": -0.37}, {"ligand": "Cl", "count": 2, "distances_Å": {"Ge–Cl": 2.155}, "bond_order": 0.83, "relaxed_force_constant_N_per_m": 221, "ligand's_intrinsic_charge_e": -0.32}, {"ligand": "Me-amd", "count": 1, "binds": "by 2 of its 2 possible donor atoms", "distances_Å": {"Ge–N": [1.898, 2.088]}, "sum_of_those_bonds'_orders": 1.06, "ligand's_intrinsic_charge_e": -0.1}], "angles_degrees": {"Cl–Ge–Cl": [98, 114], "Cl–Ge–N": [92, 96, 120, 161], "N–Ge–N": [65]}, "centre's_charge_e": {"intrinsic": 1.11, "Bader": 2.08}, "dipole_moment_D": 7.22, "highest_filled_level_eV": -7.09, "orbital_gap_eV": 5.84, "zero_point_energy_kJ_per_mol": 357.9, "entropy_at_298_K_J_per_mol_K": 503, "strongest_harmonic_infrared_bands_[cm⁻¹,km/mol]": [[422, 172], [1432, 66], [1539, 243], [1707, 203], [3026, 68]], "atoms_Å": "Ge 0.000 0.000 0.000; Cl -1.631 0.477 -1.396; Cl -0.384 1.527 1.471; Cl 1.665 0.421 -1.302; C -1.586 -2.656 -0.097; N -0.522 -1.795 0.331; C 0.473 -2.090 1.185; C 0.609 -3.424 1.818; N 1.227 -1.049 1.325; C 2.404 -0.867 2.111; H -1.210 -3.540 -0.621; H -2.212 -2.096 -0.789; H -2.212 -2.979 0.740; H 1.469 -3.471 2.481; H 0.712 -4.189 1.046; H -0.293 -3.655 2.388; H 2.253 -0.051 2.822; H 3.244 -0.599 1.466; H 2.671 -1.766 2.671"}}, {"species": "GeCl2(Me-amd)", "name": "dichloro(N,N'-dimethylacetamidinato)germanium", "formula": "C4H9Cl2GeN2", "spin": "doublet", "⟨S²⟩_in_ωB97M-V": 0.754, "starts_relaxed": {"by the learned potential": 24, "by DFT, until clearly higher": 1}, "in_PBE0-D3(BJ)": {"bonds_to_the_centre": [{"ligand": "Cl", "count": 1, "distances_Å": {"Ge–Cl": 2.187}, "bond_order": 0.86, "relaxed_force_constant_N_per_m": 196, "ligand's_intrinsic_charge_e": -0.34}, {"ligand": "Cl", "count": 1, "distances_Å": {"Ge–Cl": 2.248}, "bond_order": 0.8, "relaxed_force_constant_N_per_m": 141, "ligand's_intrinsic_charge_e": -0.37}, {"ligand": "Me-amd", "count": 1, "binds": "by 2 of its 2 possible donor atoms", "distances_Å": {"Ge–N": [1.919, 2.17]}, "sum_of_those_bonds'_orders": 1.1, "ligand's_intrinsic_charge_e": -0.1}], "angles_degrees": {"Cl–Ge–Cl": [105], "Cl–Ge–N": [97, 98, 104, 155], "N–Ge–N": [64]}, "centre's_charge_e": {"intrinsic": 0.81, "Bader": 1.55}, "centre's_intrinsic_spin_population": 0.55, "dipole_moment_D": 6.66, "highest_filled_level_eV": -5.86, "orbital_gap_eV": 2.83, "zero_point_energy_kJ_per_mol": 351.1, "entropy_at_298_K_J_per_mol_K": 492, "strongest_harmonic_infrared_bands_[cm⁻¹,km/mol]": [[388, 73], [1433, 90], [1544, 182], [1660, 210], [3024, 136]], "atoms_Å": "Ge 0.000 0.000 0.000; Cl -0.814 -1.963 -0.515; Cl -1.211 1.451 -1.218; C 2.242 -1.492 2.091; N 1.155 -0.644 1.721; C 0.190 -0.190 2.465; C 0.078 -0.284 3.946; N -0.757 0.387 1.720; C -1.930 1.065 2.192; H 2.060 -2.520 1.764; H 3.161 -1.147 1.614; H 2.411 -1.504 3.171; H -0.730 -0.971 4.206; H 0.999 -0.638 4.401; H -0.175 0.692 4.363; H -2.621 0.383 2.696; H -2.443 1.490 1.331; H -1.685 1.885 2.873"}}, {"species": "Cl", "name": "chlorine atom", "formula": "Cl", "smiles": "[Cl]", "spin": "doublet", "⟨S²⟩_in_ωB97M-V": 0.752}], "run_times": ["search over shapes, conformers and spins, with the learned potential OrbMol-v2, 2 runs (18 to 19 atoms): 70 to 117 s each on 4 vCPUs (AMD EPYC).", "PBE0-D3(BJ) relaxations and vibrations, in the DFT code, 2 runs (18 to 19 atoms): 416 to 455 s each on 8 vCPUs (AMD EPYC).", "single points in four functionals, with PBE0's charges and bond orders, in the DFT code, 2 runs (18 to 19 atoms): 127 to 168 s each on 8 vCPUs (AMD EPYC).", "PBE0-D3(BJ) relaxations and vibrations, in the DFT code (1 atoms): 5 s on 4 vCPUs (Intel Xeon).", "single points in four functionals, with PBE0's charges and bond orders, in the DFT code (1 atoms): 7 s on 4 vCPUs (Intel Xeon).", "CCSD(T) in a triple-zeta basis, and MP2 in a quadruple-zeta one, in the DFT code, 2 runs (18 to 19 atoms): 28 to 50 s each on one H200.", "CCSD(T) in a triple-zeta basis, and MP2 in a quadruple-zeta one, in the DFT code (1 atoms): 4 s on 4 vCPUs (AMD EPYC).", "PBE0-D3(BJ) single points of the two unrelaxed fragments, in the DFT code (18 atoms): 15 s on 8 vCPUs (AMD EPYC)."]}